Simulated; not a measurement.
{"formula": "Sr2VN3", "space_group": "C2/c", "property": "point defect", "of": {"defect": "Mo on V's site"}, "method": {"name": "DD-RSH-CAM supercell at one k-point, with the atoms held where r²SCAN left them after a search in PBEsol, and corrected for its size", "program": "VASP 6.6.1, with our DFT code for the band gap and the permittivities, and pydefect 0.10.1 for the correction", "known_error": "Seventeen donors' levels were 0.19 eV from measured ones on average, but the six deeper than 0.1 eV were 0.4 off and the worst 1.7."}, "notes": ["Charges from +1 to −1 were calculated, in a supercell of 72 atoms whose images lie 10.2 Å apart. There, at one mean-value k-point, away from Γ, VASP relaxed ten defect structures with PBEsol, and then, with r²SCAN, the best at each charge that the defect held. A relaxation stops, often at its first step in the second functional, once it is predicted to gain under 4 meV more in the first or 8 meV in the second, and that gain is counted. One that runs out of steps may have up to 50 meV left. The size correction (after Kumagai and Oba) uses a static permittivity of 15 to 25 by axis.", "Only the nearest neighbours are listed, so longer bonds may be left out.", "The remaining notes are on the crystal's structure and ground state.", "The gap in r²SCAN is typically 20 to 30% too narrow, by our tests."], "caution": "Some of these results are doubtful; see the notes after them.", "values": {"host_band_gap_eV": 3.05, "stable_charges": [1, 0], "further_charges_may_be_stable": true, "transition_levels": [{"charges": "+1/0", "above_valence_band_eV": 2.32, "below_conduction_band_eV": 0.73}]}, "structure": {"cell": {"a": 5.703, "b": 10.987, "c": 12.296, "beta": 90.75}, "sites": [["Sr", "8f", 0.2456, 0.1109, 0.4228], ["Sr", "8f", 0.2464, 0.1973, 0.8539], ["V", "8f", 0.2449, 0.4978, 0.3359], ["N", "4e", 0, 0.0237, 0.25], ["N", "4e", 0, 0.5516, 0.25], ["N", "8f", 0.2239, 0.3399, 0.3666], ["N", "8f", 0.2394, 0.0894, 0.0467]], "relaxed_in": "r²SCAN", "starting_structure": "a calculated one from the Materials Project"}, "ground_state": {"method": "r²SCAN", "program": "our DFT code", "energy_above_hull_meV_per_atom": 0, "magnetic_order": "none"}, "notes_on_the_results": {"notes": ["VASP then ran DD-RSH-CAM on three of the defect's structures and on the perfect cell, with the atoms held. Those are the states that were stable in r²SCAN or might become so, with any other spin that lay lowest in PBEsol but that neither of the two could hold, and the hybrid hasn't tested any other charge. The valence-band top is the perfect cell's highest level, moved by r²SCAN's step from its k-point to the true top, and the gap of 3.1 eV is DD-RSH-CAM's by our DFT code. DD-RSH-CAM's share of exact exchange falls from 100% at short range to 16% at long range, which is the inverse of the crystal's electronic permittivity, and is half way between at 0.4 Å. Where a band edge is made of d levels whose shell isn't full, DD-RSH-CAM's gap can be far too wide: by 1 to 3 eV in the monoxides from MnO to NiO (Liu et al., 2020, J. Phys.: Condens. Matter 32, 015502). In our tests it is 0.7 eV too wide in TiO₂, whose shell is empty, and in LiCoO₂, whose cobalt has no moment, it is 6.5 eV where HSE06 gives 4.2.", "As the Fermi level rises through the gap, the defect's charge goes from +1 to 0. (+1/0) lies 2.32 eV above the valence-band top and 0.73 eV below the conduction-band bottom. No negative state was found to be stable in the gap.", "Counting from the valence-band top, the study from r²SCAN's energies, in HSE06's gap of 2.5 eV, has (+1/0) at 2.36 eV. That puts (+1/0) 0.18 eV below HSE06's conduction-band bottom.", "At a charge of +1, it has 4 N at 1.82 to 1.89 Å, where V had 4 N at 1.76 to 1.84 Å. At a charge of 0, with one unpaired electron and 70% of the atoms' spin on one V, it has 4 N at 1.83 to 1.88 Å, where V had 4 N at 1.76 to 1.84 Å.", "At a charge of 0, DD-RSH-CAM leaves a force of 1.1 eV/Å, net of any in the perfect cell, on an atom, so that state might gain up to some tenths of an eV by relaxing.", "Where Mo has a partly filled d or f shell, its levels are less sure, since its structures and spins come from semilocal functionals, and a hybrid too can misplace such a shell. At a charge of −1 the extra electrons spread widely from each of the search's usual starting structures that settled in PBEsol, whose conduction band lies too low. So four distorted starting structures were relaxed again at a k-point where that band lies 0.28 eV higher. None gave a settled structure with those electrons localised in the gap. A DX centre isn't ruled out."]}, "run_times": {"this_property": ["Our DFT code, r²SCAN DFPT permittivity and Born charges with their ground state (24 atoms, 48 k-points, further k-points of its own for the field's response): 57 s on 16 vCPUs (AMD EPYC).", "Our DFT code, RPA@r²SCAN dielectric matrix at one q-point with its ground state (24 atoms, 3 k-points, 1,607 empty bands, 150 eV screening cutoff): 56 s on 16 vCPUs (AMD EPYC).", "Our DFT code, DD-RSH-CAM single point (24 atoms, 30 k-points): 1.7 min on 16 vCPUs (AMD EPYC).", "Our DFT code, DD-RSH-CAM's screened stand-in single point with band energies (24 atoms, 30 k-points, bands at 5 k-points): 4.5 min on 16 vCPUs (AMD EPYC).", "Our DFT code, r²SCAN single point (24 atoms, 30 k-points): 16 s on 4 vCPUs (AMD EPYC).", "Our DFT code, HSE06 single point with band energies (24 atoms, 30 k-points, bands at 5 k-points): 4.6 min on 16 vCPUs (AMD EPYC).", "Our DFT code, r²SCAN single point with band energies (24 atoms, 75 k-points, bands at 4 k-points): 12 s on 16 vCPUs (AMD EPYC).", "Our DFT code, r²SCAN DFPT Γ-point phonons, permittivity and Born charges with their ground state (24 atoms, 48 k-points, further k-points of its own for the field's response): 99 s on 16 vCPUs (AMD EPYC).", "pydefect, finite-size charge corrections, 17 runs: 2 to 3 s each on 4 vCPUs (AMD EPYC), summing to 44 s.", "Its runs, timed or not, include those on the perfect crystal, and the semilocal search for the defect's structures."]}}